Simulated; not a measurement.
{"formula": "YFe3Ga2", "space_group": "P6/mmm", "property": "optical response and colour of a metal", "method": {"name": "r²SCAN", "program": "dft", "known_error": "In our tests on 21 metals, its reflectance near 633 nm missed the measured one by 4 percentage points in the median, but by 19 to 28 in copper, TiN and AuAl₂, and in an earlier test by 38 in VN."}, "notes": ["The spectrum is that of independent particles, without local fields or spin–orbit coupling. The free electrons' damping isn't calculated, but taken as 0.1 eV. The transitions between bands are smeared by 0.1 eV, and their lifetimes, which would smooth peaks and dips, are left out.", "A reflectance is a flat surface's at normal incidence, and the colour is that of its mirror reflection in daylight. They and ε are means over polarisations. The film is free-standing and has that mean ε, and the sunlight is AM1.5G. The sphere is far smaller than the wavelength, and a value for a range is a mean over photon energy.", "These are the figures of the magnetic order that is given, and can change much with that order. The plasma energy and colour can be far off if the moments are false.", "The lowest plasmon is taken as the first energy at which ε₁ rises through zero with an ε₂ under 2, or under 5 if that zero is sharp. The strongest peak of energy loss can lie far higher. Over 8 eV ε₁ often grazes zero, so the plasmon can be many eV wide, and another zero could have counted. Its energy hasn't been tested against measurement.", "The remaining notes are on the crystal's structure and ground state.", "r²SCAN puts the magnetic metals Cr, Fe and Co too low in energy beside many of their compounds, so one that has been made can seem unstable, most of all where that element is among its competing phases.", "r²SCAN can give a metal moments that are too large, or that the real one lacks, and can choose the wrong order."], "structure": {"cell": {"a": 5.155, "c": 4.043}, "sites": [["Y", "1a", 0, 0, 0], ["Fe", "3g", 0.5, 0, 0.5], ["Ga", "2c", "1/3", "2/3", 0]], "relaxed_in": "r²SCAN", "starting_structure": "a calculated one from the Alexandria database"}, "values": {"unscreened_plasma_energy_of_free_electrons_eV": 3.95, "least_unscreened_plasma_energy_over_polarisations_eV": 2.8, "polarisation_of_plasmon_and_onset": "along c", "lowest_plasmon_eV": 15.88, "interband_onset_eV": null, "reflectance_percent": {"450 nm": 48, "550 nm": 53, "633 nm": 54, "650 nm": 55}, "permittivity_at_633_nm": {"ε1": -2.8, "ε2": 17}, "interband_ε2": {"0.5 eV": 48, "0.75 eV": 38, "1 eV": 30, "1.25 eV": 32, "1.5 eV": 26, "2 eV": 17, "3 eV": 12, "5 eV": 7.7}, "plasmonic_quality_−ε1/ε2_at_633_nm": 0.16, "colour_CIELAB": {"L*": 78, "a*": -1, "b*": 5, "C*": 5}, "sunlight_absorbed_by_an_opaque_piece_percent": 42, "daylight_through_a_10_nm_film_percent": 28, "width_of_hyperbolic_range_eV": 0.0, "absorption_of_a_small_sphere_in_water_um2_per_um3": {"400 to 700 nm": 18, "700 to 1350 nm": 5.1}, "mean_interband_ε2_from_800_to_2500_nm": 34}, "ground_state": {"method": "r²SCAN", "program": "dft", "energy_above_hull_meV_per_atom": 136, "magnetic_order": "ferromagnetic"}, "notes_on_the_results": {"notes": ["The free electrons' plasma energy is 3.95 eV (2.8 across c and 5.6 along c). The plasmon is given for light polarised along c, where the crystal conducts best. That polarisation's ε₁ first rises through zero at 3.76 eV, but with an ε₂ of 6.3 that is too damped to count as a plasmon. The lowest zero that is sharp, or has little loss, is the plasmon at 15.88 eV.", "For light polarised along c, the ε₂ of the transitions between bands is already over 1 at 0.3 eV, the lowest energy that is looked at, so no onset is given. A clear window, in which it stays under 1 just above the plasmon, is looked for only where the plasmon lies under 5 eV.", "At 633 nm, by axis, ε is 0.12 + 16i across c and −8.6 + 19i along c. Depending on the polarisation, it reflects 50% across c and 63% along c, a contrast of 13 points.", "The absorption of a small sphere of it in water has no strong, clear peak between 0.5 and 5 eV, but rises to 60 μm² per μm³ by 5 eV. The sphere's plasmon needs ε₁ near −3.5 and a small ε₂.", "From 0.54 eV to 1.38 eV, ε₁ is negative for one polarisation and positive for another, and that is the widest of several such stretches. But to count as hyperbolic it has to be larger in size than ε₂ in both, and no such range is 0.05 eV wide. Within that stretch it comes nearest at 1.13 eV, where ε is 5.7 + 28i across c and −6.1 + 30i along c."]}, "run_times": {"this_property": ["r²SCAN single point with independent-particle optics (6 atoms, 1,200 k-points, 96 bands, k·p interpolation between the k-points, spin-polarised): 1.9 min on 4 vCPUs (AMD EPYC)."]}}